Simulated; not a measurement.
{"formula": "ZrMo2", "space_group": "Fd-3m", "property": "the elastic constants, and the bulk, shear and Young's moduli", "method": {"name": "small strains, starting from the crystal as relaxed in LDA", "program": "our DFT code", "run_in": "LDA", "as_run": ["Our DFT code strained the relaxed crystal, in LDA."], "in_general": "The cell is strained slightly along each independent direction, its atoms are relaxed, and the elastic constants are read from the stresses, in the ground state's own method and magnetic order. The moduli are Hill's means for a dense polycrystal at 0 K. They say how a perfect crystal gives at first, and nothing of when it yields or breaks. Our DFT code, VASP or ABINIT gives the forces and stresses, and our own scripts fit the constants to them. Outside our DFT code they also relax the atoms, and they correct VASP's stress for its cutoff."}, "notes": ["Our DFT code strained the relaxed crystal, in LDA."], "structure": {"origin_choice": 2, "cell": {"a": 7.484}, "sites": [["Zr", "8a", 0.125, 0.125, 0.125], ["Mo", "16d", 0.5, 0.5, 0.5]], "relaxed_in": "LDA", "starting_structure": "a measured one from the Crystallography Open Database"}, "values": {"bulk_modulus_in_GPa": 211, "shear_modulus_in_GPa": 58, "Young's_modulus_in_GPa": 160}, "notes_on_the_results": {"notes": ["Elastic constants in GPa (atoms relaxed under strains of about 2%): C₁₁ = 278, C₁₂ = 178, C₄₄ = 64.8.", "A polycrystal, by Hill's mean: bulk modulus 211 GPa, shear modulus 58.3 GPa, Young's modulus 160 GPa, Poisson's ratio 0.37."]}, "run_times": {"this_calculation": ["Our DFT code, LDA relaxation in a fixed cell for the elastic constants, 2 runs (6 atoms, 13×13×13 k-mesh, 3 steps): 10 to 13 s each on 16 vCPUs (AMD EPYC)."]}}